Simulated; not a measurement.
{"formula": "Sr2NF", "space_group": "Fd-3m", "property": "point defect", "of": {"defect": "Li on Sr's site"}, "method": {"name": "r²SCAN supercell at one k-point, searched from several starting structures in PBEsol, corrected for its size, and set against HSE06's band edges", "program": "VASP 6.6.1, with our DFT code for the band edges and the permittivity, and pydefect 0.10.1 for the correction", "known_error": "Twenty-four acceptors' levels were 0.26 eV from measured ones on average, and mostly too deep, and localised holes were up to 0.8 eV too deep; formation energies were 0.5 eV off for Schottky and Frenkel pairs, nearly all in halides, and a like calculation of neutral oxygen vacancies was 0.8 eV off."}, "notes": ["Charges from +1 to −1 were calculated, in a supercell of 64 atoms whose images lie 10.6 Å apart. There, at one mean-value k-point, away from Γ, VASP relaxed six defect structures with PBEsol, and then, with r²SCAN, the best at each charge that the defect held. A relaxation stops, often at its first step in the second functional, once it is predicted to gain under 4 meV more in the first or 8 meV in the second, and that gain is counted. One that runs out of steps may have up to 50 meV left. The size correction (after Kumagai and Oba) uses a static permittivity of 21.", "Places off the site weren't searched at a charge of −1, and so small an ion may lie lower at one. Only the nearest neighbours are listed, so longer bonds may be left out. HSE06 often makes so wide a gap too narrow, by a few tenths of an eV or, in the widest, by over 2 eV, so levels may lie further from one edge or both than is given, and one just inside the true gap may be missed. The edges' error also passes into the formation energies of charged states, and of those with a shallow or localised carrier.", "The remaining notes are on the crystal's structure and ground state.", "The gap in r²SCAN is typically 20 to 30% too narrow, by our tests."], "caution": "Some of these results are doubtful; see the notes after them.", "structure": {"origin_choice": 2, "cell": {"a": 10.644}, "sites": [["Sr", "32e", 0.2411, 0.2411, 0.2411], ["N", "16c", 0, 0, 0], ["F", "16d", 0.5, 0.5, 0.5]], "relaxed_in": "r²SCAN", "starting_structure": "a calculated one from the Open Quantum Materials Database"}, "values": {"host_band_gap_eV": 2.45, "stable_charges": [0, -1], "further_charges_may_be_stable": true, "transition_levels": [{"charges": "0/-1", "above_valence_band_eV": 0.76, "below_conduction_band_eV": 1.69, "kind": "hole localised at the defect"}], "formation_energy_with_fermi_level_at_valence_band_top_eV": {"0": 1.57, "-1": 2.33}, "formation_energy_with_fermi_level_in_mid_gap_eV": 1.11, "growth_for_these_energies": {"favours_the_defect": "most", "chemical_potentials_from_elements_at_0_K_eV": {"Li": -0.27, "Sr": -0.59}, "in_equilibrium_with": ["N₂ gas at 1000 K and 1 bar", "solid LiF from the Materials Project", "solid Li₄SrN₂ from the Materials Project"]}, "unpaired_electrons": {"0": 1, "-1": 0}, "capture_of_a_carrier": {"charge_before": 0, "captures": "electron", "zero_phonon_line_eV": 1.69, "relaxation_energy_eV": 0.57, "mean_phonon_energy_meV": 43, "huang_rhys_factor": 13.3, "classical_barrier_to_nonradiative_capture_eV": 0.54, "emission_peak_if_radiative_eV": 1.11, "emission_width_at_300_K_eV": 0.45}}, "ground_state": {"method": "r²SCAN", "program": "our DFT code", "energy_above_hull_meV_per_atom": 0, "magnetic_order": "none"}, "notes_on_the_results": {"notes": ["Aligned by the mean electrostatic potential, HSE06's valence-band top lies 0.51 eV below r²SCAN's, and its conduction-band bottom 0.18 eV above r²SCAN's, whose gap is 1.76 eV with the supercell's settings. Unless it is said below, a deep level stays put while those edges move, so its depth changes by that edge's shift.", "At the level (0/−1) the hole is localised on a pair of N that were 3.71 Å apart. Its energy is taken from the orbital that it empties, in the distorted cell with that orbital filled, since r²SCAN would spread it out, and moves with the valence-band top from r²SCAN to HSE06. It isn't known whether the defect can turn positive, since no starting structure put a second hole into the first one's distortion.", "At a charge of −1, it has 3 N at 2.26 Å, where Sr had 3 N at 2.57 Å and 3 F at 2.76 Å (of which 3 F are now 3.46 Å away), and lies 0.7 Å off the site. At a charge of 0 the defect has the localised hole. It is shared by two N, which close from 3.71 to 3.59 Å and hold 45% and 26% of its orbital.", "At a charge of 0 the defect can capture an electron from the conduction-band bottom, which frees 1.69 eV. The atoms then move, by 1.8 amu^½ Å in mass-weighted distance, and give 0.57 eV to phonons, so the emission peaks at 1.11 eV. Of that relaxation, 0.30 eV is the correction for the cell's size, mostly for the ions' polarisation beyond it. The motion and its forces are only those within the cell. By the forces that set off that motion, the phonons' mean energy is 43 meV, and so the Huang–Rhys factor is 13. That makes the band 0.37 eV wide at half its height in the cold, and 0.45 eV at 300 K. The two states' parabolas cross 0.54 eV up, which is the classical barrier to capture without light. Any error in HSE06's gap passes into these energies. Stiff modes rule the phonons' mean energy, so the Huang–Rhys factor is a lower bound. In our tests in GaN, this method's emission peaks were 0.15 to 0.9 eV too low.", "By this method a hole also traps itself in the perfect crystal, by 0.45 eV, so no more than the rest of its depth binds it to the defect.", "F₂ and N₂ are taken as no richer than at 1000 K and 1 bar, and all else is at 0 K. With the Fermi level less than 0.12 eV below the conduction-band bottom its energy is below zero, so it would form until it had pushed the Fermi level back.", "Another form of this crystal is 2 meV per atom lower, so this one may be unstable to a distortion that this supercell can't hold."]}, "run_times": {"this_property": ["Our DFT code, r²SCAN single point (16 atoms, 3×3×3 k-mesh): 6 s on 4 vCPUs (AMD EPYC).", "Our DFT code, HSE06 single point with band energies (16 atoms, 3×3×3 k-mesh, bands at 2 k-points): 37 s on 16 vCPUs (AMD EPYC).", "Our DFT code, r²SCAN single point with band energies (16 atoms, 4×4×4 k-mesh, bands at 4 k-points): 9 s on 4 vCPUs (AMD EPYC).", "Our DFT code, r²SCAN DFPT Γ-point phonons, permittivity and Born charges with their ground state (16 atoms, 4×4×4 k-mesh, further k-points of its own for the field's response): 23 s on 16 vCPUs (AMD EPYC).", "pydefect, finite-size charge corrections, 10 runs: 2 to 6 s each on 4 vCPUs, summing to 31 s.", "Its runs, timed or not, include those on the perfect crystal, and any on an element, but not those behind its hull of competing phases."]}}